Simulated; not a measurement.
{"formula": "Sc7Sn", "space_group": "Fm-3m", "property": "Mössbauer parameters", "of": {"nucleus": "119Sn"}, "method": {"name": "r²SCAN", "program": "dft", "known_error": "In our tests its isomer shifts missed 27 measured ones by 0.12 mm/s on average, and its splittings were typically a quarter off, and too large for tin(II)."}, "notes": ["The parameters are for atoms at rest. Velocities are for the γ ray of 23.87 keV. The splitting has the sign of eQVzz, for the excited level's tabulated quadrupole moment Q of −132 mb (Stone, IAEA, INDC(NDS)-0833, 2021).", "The hyperfine field rests on the calculated magnetic order, leaves out its orbital and dipolar parts, and isn't given as a value. At Sb in Pd₂MnSb it was 15% too large (Phys. Rev. C 13, OSTI 7362589).", "The isomer shift is against CaSnO₃ or SnO₂, from the density at the nucleus by a straight line that is fitted to the measured shifts of 27 sites. How well it ranks similar crystals hasn't been tested.", "Spin–orbit coupling is left out, which can move the gradients at and beside Sn. In our tests it moved some heavy elements' by next to nothing, and Bi's in Bi₂Se₃ by over half.", "The gradients are those of the magnetic state, whose order, uneven filling of the orbitals or slight distortion can give a site a gradient or an asymmetry that the structure's symmetry forbids.", "The remaining notes are on the crystal's structure and ground state.", "r²SCAN can give a metal moments that are too large, or that the real one lacks, and can choose the wrong order."], "caution": "The crystal's structure or ground state is in some doubt; see the notes after the results.", "values": {"sites": {"Sn": {"isomer_shift_mm_per_s": 1.67, "quadrupole_splitting_mm_per_s": -0.04, "Vzz_1e21_V_per_m2": 0.49, "asymmetry": 0, "Vzz_axis": "along ⟨100⟩", "contact_hyperfine_field_T": null}}}, "structure": {"cell": {"a": 9.171}, "sites": [["Sc", "4a", 0, 0, 0], ["Sc", "24d", 0, 0.25, 0.25], ["Sn", "4b", 0.5, 0.5, 0.5]], "relaxed_in": "r²SCAN", "starting_structure": "a calculated one from the Alexandria database"}, "ground_state": {"method": "r²SCAN", "program": "dft", "energy_above_hull_meV_per_atom": 96, "magnetic_order": "antiferromagnetic", "kind_of_order_is_decided_in_this_method": false}, "notes_on_the_results": {"notes": ["At Sn the calculation gives a contact hyperfine field of size 6.7 T.", "By Löwdin's projections, Sn's valence shell holds 1.46 s and 3.52 p electrons, of which the p orbital along the axis of Vzz holds 1.17 electrons, and the two across it 1.18 each on average. These counts move charge from anions to cations, so they compare only between sites with like neighbours, and to about 0.03 electron. In our tests an imbalance of under 0.2 electron followed the gradient poorly. In a few test crystals an s electron was worth about +3.6 mm/s of shift, and a p electron −0.4.", "The structure's symmetry would allow no gradient at Sn, but the magnetic order, or a distortion too slight to be shown, breaks that symmetry.", "The remaining notes are on the crystal's structure and ground state.", "The magnetic order is undecided, since the lowest states are too close to rank with confidence."]}, "run_times": {"this_property": ["r²SCAN single point with electric field gradients, 2 runs (16 atoms, spin-polarised): 33 s (256 k-points) and 45 s (490 k-points) on 16 vCPUs (AMD EPYC).", "r²SCAN single point (16 atoms, 256 k-points, spin-polarised): 39 s on 16 vCPUs (AMD EPYC).", "Together these used 31 vCPU-minutes."]}}